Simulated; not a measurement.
{"formula": "SnSb3", "space_group": "Pmm2", "property": "orbital make-up of the electronic states", "method": {"name": "r²SCAN+rVV10, with Löwdin's projections of the states", "program": "our DFT code", "known_error": "In our tests on 61 crystals, our DFT code and VASP agreed within 0.05 eV on a centre and 1 point on a share nine times in ten, but another choice of orbitals often changes a share by 10 to 60% of itself, and typically moves a centre by 0.1 eV, or by 0.3 for an early metal's d and 0.7 for a metal's p."}, "notes": ["Our DFT code projects the states on free atoms' orbitals, made orthogonal by Löwdin's method, and our own script averages over energy, so counts and shares are approximate.", "A shell's centre is the mean energy of the middle 80% of its filled states, over all its element's atoms, and its marks are the means around their 10% and 90% points. Its count includes its share of the bonds, so a formally empty shell has one too.", "Energies are from the Fermi level, and states are counted down to −17 eV. A shell may have gaps between its marks, so its centre is a mean and needn't be a level. Weight in a distant band can pull a mark far out, and the centre too.", "Densities of states are of both spins, and are converged to about 5%, except beside narrow peaks and in dips. Those at the Fermi level are averaged over about 0.1 eV, so beside a steep edge they take in its tail.", "The rest of the states lies in shells that aren't named, such as most elements' outer s, or in no orbital, as between the atoms.", "These states are calculated without spin–orbit coupling, which would split Sb 5p and Sn 5p."], "values": {"filled_shells": {"Sn 5s": {"electrons_per_atom": 1.6, "centre_eV": -6.9, "lower_mark_eV": -10.4, "upper_mark_eV": -2.2}, "Sn 5p": {"electrons_per_atom": 2.4, "centre_eV": -3.38, "lower_mark_eV": null, "upper_mark_eV": -0.7}, "Sb 5s": {"electrons_per_atom": 1.7, "centre_eV": -9.24, "lower_mark_eV": -11.7, "upper_mark_eV": -3.9}, "Sb 5p": {"electrons_per_atom": 3.2, "centre_eV": -3.15, "lower_mark_eV": -7.8, "upper_mark_eV": -0.8}}, "states_at_the_fermi_level_per_eV_per_atom": 0.44, "mean_states_per_eV_per_atom_in_ranges_from_the_fermi_level": {"−1.5 to 0 eV": 0.5, "−0.3 to 0 eV": 0.38, "0 to 0.3 eV": 0.51, "0 to 1.5 eV": 0.38}, "shares_at_the_fermi_level_percent": {"Sb 5p": 59, "Sn 5p": 22, "Sn 5s": 9, "Sb 5s": 8, "the rest": 3}, "states_at_the_fermi_level_per_eV_per_atom_of_its_element": {"Sn 5s": 0.16, "Sn 5p": 0.38, "Sb 5s": 0.044, "Sb 5p": 0.34}}, "structure": {"cell": {"a": 4.28, "b": 6.096, "c": 4.503}, "sites": [["Sn", "1a", 0, 0, 0], ["Sb", "1b", 0, 0.5, 0.0677], ["Sb", "1c", 0.5, 0, 0.5487], ["Sb", "1d", 0.5, 0.5, 0.5042]], "relaxed_in": "r²SCAN+rVV10", "starting_structure": "a calculated one from the Alexandria database"}, "ground_state": {"method": "r²SCAN+rVV10", "program": "our DFT code", "energy_above_hull_meV_per_atom": 22, "magnetic_order": "none"}, "notes_on_the_results": {"notes": ["Part of Sn 5p lies far down, among the s bands, which pull its lower mark down to −9.7 eV, so that isn't given as a value.", "Within 1.5 eV of the Fermi level the density of states, per eV and atom and averaged over about 0.1 eV, is highest (0.64) at the lower end of that range. Within 1.5 eV of the Fermi level it is lowest (0.18) at +0.70 eV.", "The remaining notes are on the crystal's structure and ground state.", "Another structure of this formula, one built by analogy with a form of SnP₃, in space group R-3m, lies 17 meV per atom below the crystal."]}, "run_times": {"this_property": ["Our DFT code, r²SCAN+rVV10 single point with density of states (4 atoms, 384 k-points, 2,475-point k-mesh for the density of states): 19 s on 16 vCPUs (AMD EPYC)."]}}